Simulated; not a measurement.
{"formula": "WO3", "space_group": "P2_1/c", "property": "a dopant's or impurity's charge states, levels and formation energy", "of": {"defect": "interstitial As"}, "series": ["Guests between the atoms in WO3 (P2_1/c)", "As between the atoms in different crystals"], "results": {"r²SCAN": {"method": {"name": "r²SCAN supercell at one k-point, searched from several starting structures in PBEsol, corrected for its size, and set against HSE06's band edges, with the energies of the states that are stable or nearly so from a larger supercell of 160 atoms", "program": "VASP 6.6.1 for the supercells and the alignment of the band edges, and our DFT code for the host's permittivities, gap in HSE06 and competing phases, with our own scripts for the search, the relaxations and the size correction", "known_error": "As it's run here, against 10 measured levels of interstitials (all in Si or Ge), this method was 0.08 eV off on average, or 7% of the gap (18% at worst), where guessing mid-gap is 27% off. Any that it didn't find in the gap (2) count as at its edge. That passed our mark. The tests of the method as it's run here weren't blind: the calculation, and our rules for which values count, were refined after results on those cases had been seen, though nothing was fitted to them. Formation energies were checked only for 8 interstitial 3d metals in Si, and were 0.43 eV (16%) from measured ones on average, and mostly too low.", "formation_energies": "They are VASP's, all lowered by 0.01 eV, which is our DFT code's difference from it on single points at a charge of +3, each with its own elements. That is because VASP's PAW files here are lighter."}, "values": {"host_band_gap_in_HSE06_eV": 3.1, "stable_charges": [5, 3, 2, 1, 0], "further_charges_may_be_stable": true, "transition_levels": [{"charges": "+5/+3", "above_valence_band_eV": 1.37, "below_conduction_band_eV": 1.73}, {"charges": "+3/+2", "rests_on": "a hydrogen-like model with r²SCAN's band mass", "above_valence_band_eV": 3.0, "below_conduction_band_eV": 0.11, "kind": "shallow donor"}, {"charges": "+2/+1", "rests_on": "a hydrogen-like model with r²SCAN's band mass", "above_valence_band_eV": 3.05, "below_conduction_band_eV": 0.05, "kind": "shallow donor"}, {"charges": "+1/0", "rests_on": "a hydrogen-like model with r²SCAN's band mass", "above_valence_band_eV": 3.09, "below_conduction_band_eV": 0.01, "kind": "shallow donor"}], "formation_energy_with_fermi_level_at_valence_band_top_eV": {"+5": -10.07, "+3": -7.33, "+2": -4.34, "+1": -1.28, "0": 1.81}, "formation_energy_with_fermi_level_in_mid_gap_eV": -2.67, "growth_for_these_energies": {"favours_the_defect": "most", "chemical_potentials_from_elements_at_0_K_eV": {"As": 0.0}, "in_equilibrium_with": ["elemental As"]}}, "bader_charges": {"method": "Bader's partition of r²SCAN's density in our DFT code, on VASP's structures and spins, in units of e. They are usually much smaller than formal charges.", "by_the_cell's_charge": {"+5": {"guest": 2.81, "nearest_neighbours": [{"element": "O", "count": 6, "mean_charge": -1.15, "in_the_perfect_crystal": -1.06}]}, "+3": {"guest": 1.89, "nearest_neighbours": [{"element": "O", "count": 3, "mean_charge": -1.2, "in_the_perfect_crystal": -1.08}]}}}, "second_code": {"method": "Our DFT code repeated the stable states in r²SCAN as single points on VASP's structures and spins, with its own PAW files and its own energies of the elements. It then searched each for a lower electronic state, with the spin free and the atoms held. The structures, the band edges, any change in a larger supercell and any hydrogen-like estimate are taken from the first calculation, so those aren't checked.", "formation_energy_from_the_elements_in_mid_gap": {"VASP_eV": -2.66, "dft_eV": -2.67, "difference_as_percent": -0.5}, "search_by_charge": {"+5": "It found no state more than 0.05 eV lower.", "+3": "It found no state more than 0.05 eV lower."}}}, "HSE06": {"method": {"name": "HSE06 supercell at one k-point, with the atoms relaxed from where r²SCAN left them after a search in PBEsol, and corrected for its size, with r²SCAN's changes of energy in a larger supercell of 160 atoms", "program": "Our DFT code, after the semilocal runs in VASP 6.6.1, with our own scripts for the search, the relaxations and the size correction", "known_error": "As it's run here, against 9 measured levels of interstitials (all in Si or Ge), this method was 0.13 eV off on average, or 12% of the gap (28% at worst), where guessing mid-gap is 26% off. Any that it didn't find in the gap (2) count as at its edge. That missed our pass mark, since it lacked over a fifth of the levels. It gave no value for 1 more. The tests of the method as it's run here weren't blind: the calculation, and our rules for which values count, were refined after results on those cases had been seen, though nothing was fitted to them."}, "values": {"host_band_gap_eV": 3.17, "stable_charges": null, "transition_levels": [{"charges": "+5/+3", "above_valence_band_eV": null, "below_conduction_band_eV": null}, {"charges": "+3/+2", "above_valence_band_eV": null, "below_conduction_band_eV": null}, {"charges": "+2/+1", "above_valence_band_eV": null, "below_conduction_band_eV": null}, {"charges": "+1/0", "above_valence_band_eV": null, "below_conduction_band_eV": null}]}}, "DD-RSH-CAM": {"method": {"name": "DD-RSH-CAM supercell at one k-point, with the atoms relaxed from where r²SCAN left them after a search in PBEsol, and corrected for its size, with r²SCAN's changes of energy in a larger supercell of 160 atoms", "program": "Our DFT code, after the semilocal runs in VASP 6.6.1, with our own scripts for the search, the relaxations and the size correction", "known_error": "As it's run here, against 9 measured levels of interstitials (all in Si or Ge), this method was 0.23 eV off on average, or 20% of the gap (54% at worst), and mostly too high, where guessing mid-gap is 26% off. Any that it didn't find in the gap (2) count as at its edge. That missed our pass mark, since it lacked over a fifth of the levels. It gave no value for 1 more. The tests of the method as it's run here weren't blind: the calculation, and our rules for which values count, were refined after results on those cases had been seen, though nothing was fitted to them."}, "values": {"host_band_gap_eV": 3.86, "stable_charges": null, "transition_levels": [{"charges": "+5/+3", "above_valence_band_eV": null, "below_conduction_band_eV": null}, {"charges": "+3/+2", "above_valence_band_eV": null, "below_conduction_band_eV": null}, {"charges": "+2/+1", "above_valence_band_eV": null, "below_conduction_band_eV": null}, {"charges": "+1/0", "above_valence_band_eV": null, "below_conduction_band_eV": null}]}}}, "agreement": "This defect has settled charges or levels only in r²SCAN, so no other functional confirms them.", "formation_energy_from_the_elements_in_mid_gap": {"about": "The guest comes from its element at 0 K, and any atom that it replaces returns to its own, so no compound limits their chemical potentials. The Fermi level is in the middle of HSE06's gap, and each method has its own lowest charge there. The elements have r²SCAN's structures and magnetic orders in each method, but for weak moments and moves worth under 0.05 eV, and any change that r²SCAN found in a larger supercell is added in each. Unless it's noted otherwise, the r²SCAN and rev-vdW-DF2 values are VASP's, shifted by our DFT code's difference from it on single points in r²SCAN. The HSE06 value comes from the same code and supercells as its levels, with no dispersion forces. The rev-vdW-DF2 value comes from single points in VASP on r²SCAN's structures and spins, at each charge within 0.5 eV of the lowest in r²SCAN. HSE06's and rev-vdW-DF2's formation energies haven't been checked against measurements.", "r²SCAN": {"program": "VASP, shifted towards our DFT code", "charge": 3, "energy_eV": -2.67}, "HSE06": {"no_value": "It isn't settled in this method."}, "rev-vdW-DF2": {"program": "VASP, shifted towards our DFT code", "charge": 3, "energy_eV": -2.88}, "agreement": {"on_the_sign": "they agree", "spread_eV": 0.21, "spread_as_percent_of_the_mean_size": 8}}, "explaining_quantities": {"about": "These are for the first supercell, and the charges that came out stable, except those whose energy is only an estimate. Each functional relaxes from the last one's structure, and stops once it's predicted to gain under 8 meV more (16 in r²SCAN, after its first step), so distances may be a few hundredths of an Å off its own minimum, or still the last one's. One k-point can split bonds that should be equal, by as much as 6% for a soft centre in a narrow gap, and so a splitting of that size doesn't show a real distortion. A guest's move off its site may be false too. Orbitals are Kohn–Sham ones at the supercell's one k-point, which misses the band edges, and count from that functional's own valence-band top with no correction for the cell's charge, so they aren't transition levels. The nearest atoms needn't all be bonded.", "host_band_edges_on_r²SCAN's_structure_with_the_mean_potentials_aligned": {"r²SCAN": {"valence_band_top_eV": 0.0, "conduction_band_bottom_eV": 2.1}, "HSE06": {"valence_band_top_eV": -0.67, "conduction_band_bottom_eV": 2.43}}, "host_static_permittivity_in_r²SCAN_principal_values": [10.3, 37.6, 60.6], "r²SCAN": {"moments_and_shares": "within VASP's atomic spheres", "by_charge": {"+5": {"nearest_atoms_Å": {"O": [1.83, 1.83, 1.86, 1.89, 1.89, 2.01]}, "largest_move_of_a_host_atom_Å": 0.63, "the_cell's_moment_μB": 0, "highest_filled_orbital": {"eV": 0.02, "percent_on_the_guest": 0}, "lowest_empty_orbital": {"eV": 2.41, "percent_on_the_guest": 0}}, "+3": {"nearest_atoms_Å": {"O": [1.86, 1.86, 1.87, 2.51]}, "largest_move_of_a_host_atom_Å": 0.38, "the_cell's_moment_μB": 0, "highest_filled_orbital": {"eV": 0.2, "percent_on_the_guest": 1}, "lowest_empty_orbital": {"eV": 2.1, "percent_on_the_guest": 0}}}}, "HSE06": {"moments_and_shares": "Hirshfeld's and Voronoi's, in our DFT code", "by_charge": {"+5": {"is_settled": false, "nearest_atoms_Å": {"O": [1.82, 1.83, 1.84, 1.88, 1.88, 1.97]}, "largest_move_of_a_host_atom_Å": 0.69, "the_cell's_moment_μB": 0, "highest_filled_orbital": {"eV": 0.0, "percent_on_the_guest": 0}, "lowest_empty_orbital": {"eV": 3.5, "percent_on_the_guest": 0}}, "+3": {"is_settled": false, "nearest_atoms_Å": {"O": [1.84, 1.84, 1.86, 2.51]}, "largest_move_of_a_host_atom_Å": 0.38, "the_cell's_moment_μB": 0, "highest_filled_orbital": {"eV": 0.23, "percent_on_the_guest": 1}, "lowest_empty_orbital": {"eV": 3.12, "percent_on_the_guest": 0}}}}, "DD-RSH-CAM": {"moments_and_shares": "Hirshfeld's and Voronoi's, in our DFT code", "by_charge": {"+5": {"is_settled": false, "nearest_atoms_Å": {"O": [1.8, 1.81, 1.83, 1.85, 1.87, 1.94]}, "largest_move_of_a_host_atom_Å": 0.8, "the_cell's_moment_μB": 0, "highest_filled_orbital": {"eV": -0.07, "percent_on_the_guest": 0}, "lowest_empty_orbital": {"eV": 4.28, "percent_on_the_guest": 0}}, "+3": {"is_settled": false, "nearest_atoms_Å": {"O": [1.81, 1.82, 1.82, 2.57]}, "largest_move_of_a_host_atom_Å": 0.39, "the_cell's_moment_μB": 0, "highest_filled_orbital": {"eV": 0.22, "percent_on_the_guest": 1}, "lowest_empty_orbital": {"eV": 3.83, "percent_on_the_guest": 0}}}}}, "structure": {"host": {"relaxed_in": "r²SCAN", "relaxed_by": "our DFT code", "cell": {"a": 5.285, "b": 5.195, "c": 7.74, "beta": 91.36}, "sites": [["W", "4e", 0.2458, 0.2352, 0.2141], ["O", "4e", 0.0393, 0.5369, 0.2825], ["O", "4e", 0.2482, 0.1853, 0.494], ["O", "4e", 0.469, 0.5314, 0.7175]], "starting_structure": "a calculated one from the Materials Project"}, "defect_in_r²SCAN": {"supercell_vectors_Å": [[0.0, -10.39, 0.0], [10.571, 0.0, 0.012], [5.093, -5.195, 7.743]], "the_16_nearest_atoms_from_the_guest_by_charge_Å": {"+5": [["O", -0.22, -0.88, -1.59], ["O", 0.65, 1.64, -0.5], ["O", -1.79, 0.47, -0.23], ["O", -0.82, -1.35, 1.03], ["O", 1.49, -0.77, 0.87], ["O", -0.38, 0.99, 1.7], ["W", -2.35, 0.08, 1.61], ["O", 0.78, -3.03, -0.37], ["O", -0.78, 1.41, -2.73], ["W", 0.52, -2.61, 1.76], ["W", -1.9, 0.03, -2.6], ["W", 0.7, 2.54, 1.89], ["O", 2.22, 1.61, 1.76], ["O", 1.91, 1.04, -2.73], ["O", 2.3, -1.55, -2.12], ["O", 3.45, 0.38, -0.48]], "+3": [["O", 0.68, -1.12, -1.31], ["O", 1.13, 1.22, -0.83], ["O", -1.3, 0.84, -1.05], ["O", 2.39, -0.49, 0.62], ["O", 0.79, 0.96, 2.3], ["O", -0.41, -2.53, 0.63], ["O", -0.4, 2.83, 0.6], ["W", 2.51, -0.14, -1.56], ["W", -0.35, 2.71, -1.16], ["O", -1.86, -1.72, -1.56], ["O", -2.96, -0.47, 0.57], ["W", -0.22, -2.96, -1.08], ["O", -1.84, 1.32, 2.31], ["W", -2.91, -0.27, -1.59], ["W", 2.44, -0.16, 2.36], ["O", 1.14, -1.62, 2.77]]}}}, "notes": {"on all the methods": ["Charges from +5 to −3 were calculated, in a supercell of 64 atoms whose images lie 10.4 Å apart. There, at one mean-value k-point, away from Γ, VASP relaxed 74 defect structures with PBEsol, and then, with r²SCAN, the best at each charge that the defect held. A relaxation stops, often at its first step in the second functional, once it is predicted to gain under 4 meV more in the first or 8 meV in the second (16 after its first step), and that gain is counted. One that runs out of steps may have up to 50 meV left. The size correction (after Kumagai and Oba) uses a static permittivity of 10 to 61 by axis. Of the structures in PBEsol, 24 began from random places, at charges of +5 and +3, and two of these came to no usable end. Where PBEsol left other forms near the best there, the lowest few were relaxed in r²SCAN too. Last, one in PBEsol began from the best structure of a nearby charge. That stage, with its finds carried to nearby charges, lowered the first supercell's own state by 0.06 eV at +3. Since the first supercell's size can decide between close structures, two more of them, at a charge of +3, were relaxed in r²SCAN in a larger one too. For the charge +3 such a structure lies 0.36 eV (12% of HSE06's gap) below the earlier choice there, and 0.05 eV above it in the first supercell. It takes that one's place in both cells. A structure that was replaced didn't go on to the hybrids, in which it could be the lower.", "Only its likeliest places and some random ones were calculated, so a lower one may have been missed.", "A guest that takes a host atom's site, and leaves that atom between the others, can count as this defect too, but the search often misses such forms. The values aren't compared with those of the two as separate defects, which may cost less.", "Only the nearest neighbours are listed, so longer bonds may be left out.", "Every value leaves out spin–orbit coupling, which in r²SCAN narrows the host's gap by 0.05 eV (2%).", "The host was relaxed with its symmetry kept. On a coarser k-mesh that both codes took, VASP's gap with the supercell's PAW files differs from our DFT code's in HSE06 by −0.182 eV (−5.9%), and in DD-RSH-CAM by −0.275 eV (−7.0%). The conduction-band bottom is set by our DFT code's gap, so depths below it from VASP's cells would change by as much against VASP's own.", "DD-RSH-CAM's share of exact exchange comes from the electronic permittivity in r²SCAN, and wasn't made self-consistent. Fitted to the screening in the random-phase approximation on r²SCAN's bands, its inverse range is 1.33 Å⁻¹.", "The search can still miss a lower structure. In 91 settled defects of a random sample, twelve further random starting structures at each charge that they held lowered the least energy at some Fermi level by over 0.1 eV in 11, in r²SCAN's first supercell. The median of those falls was 0.4 eV (17% of the gap), and the largest 1.9 eV. Counting unstable charges too, 27 of 424 states fell by over 0.1 eV. This record's values include no such further random structures.", "At a charge of +3, the stage with random starts replaced the search's earlier state, for a gain of under 0.5 eV. That earlier state may not have gone on to any larger supercell or hybrid, where it could be the lower. ", "To scale any error here, 0.1 eV is 3.2% of this crystal's gap in HSE06. The tests and other runs of ours that the methods' notes cite mostly used earlier builds of the programs."], "on r²SCAN": ["Aligned by the mean electrostatic potential, HSE06's valence-band top lies 0.67 eV below r²SCAN's, and its conduction-band bottom 0.33 eV above r²SCAN's, whose gap is 2.10 eV with the supercell's settings. Unless it is said below, a deep level stays put while those edges move, so its depth changes by that edge's shift.", "With r²SCAN, VASP also relaxed the states that are stable or nearly so in a larger supercell, of 160 atoms whose images lie 13.9 Å apart, and corrected them likewise. That changed their energies by +0.39 eV at +5 and −0.15 eV at +3. The results include those changes, while the structures are the first cell's. Any other charge takes the change of the nearest one that was repeated, or of that one's earlier structure where the larger cell chose another. Counting from the valence-band top, and with the structures that the larger cell chose, the first cell alone gave (+5/+3) unsettled at 1.64 eV; (+3/+2) shallow, about 0.11 eV from the conduction-band bottom by a hydrogen-like model; (+2/+1) shallow, about 0.051 eV from the conduction-band bottom by a hydrogen-like model; (+1/0) shallow, about 0.013 eV from the conduction-band bottom by a hydrogen-like model.", "The level (+5/+3) is where those two charges cross, but the charge +4 may be stable between them, since its electron might trap itself in so polar a crystal, and no distortion that would trap it was calculated. The charge of +3 may not be stable at all, since the state at a charge of +4 may lie lower. The level (+3/+2) is shallow: no deeper state of its electron was found by a search that began in PBEsol, and a hydrogen-like model with a calculated band mass of 0.77 free-electron masses binds it by roughly 0.11 eV. The level (+2/+1) is shallow: no deeper state of its electron was found by a search that began in PBEsol, and a hydrogen-like model with a calculated band mass of 0.77 free-electron masses binds it by roughly 0.051 eV. The level (+1/0) is shallow: no deeper state of its electron was found by a search that began in PBEsol, and a hydrogen-like model with a calculated band mass of 0.77 free-electron masses binds it by roughly 0.013 eV.", "At a charge of +3, it has 3 O at 1.86 Å. At a charge of +5, it has 6 O at 1.83 to 2.01 Å.", "At a charge of +5 at least one starting structure didn't settle, or moved atoms too far out for this cell, and is left out. At a charge of +5 the correction for the cell's size is 1.5 eV. It takes the charge as a point, and hasn't been tested here at so high a charge, so what rests on that state is less sure than usual.", "These further numbers aren't settled. With a calculated band mass of 0.77 free-electron masses, a hydrogen-like model would bind the electron at a charge of +4 by roughly 0.32 eV, though it doesn't hold for so tight an orbit.", "With the Fermi level less than 2.44 eV above the valence-band top its energy is below zero, so it would form until it had pushed the Fermi level back.", "The size correction reaches 1.5 eV in the first supercell, so the energy at a charge of +5 is less sure. In such a compound of W, HSE06's gap may be too wide as well as too narrow, and the levels' depths err with it. The edges' error also passes into the formation energies of charged states, and of those with a shallow or localised carrier.", "The chemical potentials rest on energies at 0 K in r²SCAN, by our DFT code, of the elements, the host and any competing phases, each relaxed within its symmetry and searched for lower magnetic states in small cells. Those phases were picked from lists of known and predicted crystals by earlier calculations and learned potentials' estimates, so one may have been missed. Unmeasured cells that seem to be only the host with a little of the guest weren't counted."], "on HSE06": ["Our DFT code then relaxed the perfect cell and three of the defect's structures in HSE06, on the same lattice. The perfect cell's atoms moved by up to 0.07 Å, which gained 0.30 eV, and the defect's structures were given the same moves beforehand. The valence-band top and the gap of 3.17 eV are HSE06's by our DFT code for the crystal's own cell, whose atoms were relaxed likewise, but on a k-mesh and with its symmetry kept. That widened the gap by 0.06 eV.", "At each structure's end our DFT code searched for a lower electronic state, with the net spin free. The atoms were held in that search, so it can miss a state that is lower only once they have moved. For the states that count it found none more than 0.03 eV lower.", "With r²SCAN, VASP also relaxed the states that are stable or nearly so in a larger supercell, of 160 atoms whose images lie 13.9 Å apart, and corrected them likewise. That changed their energies by +0.39 eV at +5 and −0.15 eV at +3. HSE06 wasn't run in that cell, and its energies at those charges are given the same changes. Any other charge takes the change of the nearest one that was repeated, or of that one's earlier structure where the larger cell chose another.", "As the Fermi level rises through the gap, the defect's charge seems to go from +5 to +3, then +2, then +1, then 0. (+5/+3) isn't settled: at a charge of +4, its electron might trap itself in so polar a crystal, and no distortion that would trap it was calculated. Whatever that state's energy, the charges +5 and +3 cross 1.35 eV above the valence-band top and 1.82 eV below the conduction-band bottom. The charge of +3 may not be stable at all, since the state at a charge of +4 may lie lower. (+3/+2) is shallow: no deeper state of its electron was found, and a hydrogen-like model with a calculated band mass of 0.77 free-electron masses binds it by roughly 0.11 eV. (+2/+1) is shallow: no deeper state of its electron was found, and a hydrogen-like model with a calculated band mass of 0.77 free-electron masses binds it by roughly 0.051 eV. (+1/0) is shallow: no deeper state of its electron was found, and a hydrogen-like model with a calculated band mass of 0.77 free-electron masses binds it by roughly 0.013 eV. No negative state was found to be stable in the gap.", "Counting from the valence-band top, the study from r²SCAN's energies, in HSE06's gap of 3.10 eV on r²SCAN's structure, has (+5/+3) unsettled at 1.37 eV; (+3/+2) shallow, about 0.11 eV from the conduction-band bottom by a hydrogen-like model; (+2/+1) shallow, about 0.051 eV from the conduction-band bottom by a hydrogen-like model; (+1/0) shallow, about 0.013 eV from the conduction-band bottom by a hydrogen-like model.", "At a charge of +3, it has 3 O at 1.84 Å. At a charge of +5, it has 6 O at 1.82 to 1.97 Å.", "The defect's own relaxation in HSE06 gained 0.17 eV at +5, 0.10 eV at +3 and 0.29 eV at +2.", "At a charge of +5 at least one starting structure didn't settle, or moved atoms too far out for this cell, and is left out. At a charge of +5 the correction for the cell's size is −0.3 eV. It takes the charge as a point, and hasn't been tested here at so high a charge, so what rests on that state is less sure than usual.", "In such a compound of W, HSE06's gap may be too wide as well as too narrow, and the levels' depths err with it."], "on DD-RSH-CAM": ["Our DFT code then relaxed the perfect cell and three of the defect's structures in DD-RSH-CAM, on the same lattice. The perfect cell's atoms moved by up to 0.16 Å, which gained 1.24 eV, and the defect's structures were given the same moves beforehand. The valence-band top and the gap of 3.86 eV are DD-RSH-CAM's by our DFT code for the crystal's own cell, whose atoms were relaxed likewise, but on a k-mesh and with its symmetry kept. That narrowed the gap by 0.04 eV. DD-RSH-CAM's share of exact exchange falls from 100% at short range to 19% at long range, which is the inverse of the crystal's electronic permittivity, and is half way between at 0.4 Å. Where a band edge is made of d levels whose shell isn't full, DD-RSH-CAM's gap can be far too wide: by 1 to 3 eV in the monoxides from MnO to NiO (Liu et al., 2020, J. Phys.: Condens. Matter 32, 015502). In our tests it is 0.7 eV too wide in TiO₂, whose shell is empty, and in LiCoO₂, whose cobalt has no moment, it is 6.5 eV where HSE06 gives 4.2.", "At each structure's end our DFT code searched for a lower electronic state, with the net spin free. The atoms were held in that search, so it can miss a state that is lower only once they have moved. For the states that count it found none more than 0.03 eV lower.", "With r²SCAN, VASP also relaxed the states that are stable or nearly so in a larger supercell, of 160 atoms whose images lie 13.9 Å apart, and corrected them likewise. That changed their energies by +0.39 eV at +5 and −0.15 eV at +3. DD-RSH-CAM wasn't run in that cell, and its energies at those charges are given the same changes. Any other charge takes the change of the nearest one that was repeated, or of that one's earlier structure where the larger cell chose another.", "As the Fermi level rises through the gap, the defect's charge seems to go from +5 to +3, then +2, then +1, then 0. (+5/+3) isn't settled: at a charge of +4, its electron might trap itself in so polar a crystal, and no distortion that would trap it was calculated. Whatever that state's energy, the charges +5 and +3 cross 1.81 eV above the valence-band top and 2.05 eV below the conduction-band bottom. The charge of +3 may not be stable at all, since the state at a charge of +4 may lie lower. (+3/+2) is shallow: no deeper state of its electron was found, and a hydrogen-like model with a calculated band mass of 0.77 free-electron masses binds it by roughly 0.11 eV. (+2/+1) is shallow: no deeper state of its electron was found, and a hydrogen-like model with a calculated band mass of 0.77 free-electron masses binds it by roughly 0.051 eV. (+1/0) is shallow: no deeper state of its electron was found, and a hydrogen-like model with a calculated band mass of 0.77 free-electron masses binds it by roughly 0.013 eV. No negative state was found to be stable in the gap.", "Counting from the valence-band top, the study from r²SCAN's energies, in HSE06's gap of 3.1 eV, has (+5/+3) unsettled at 1.37 eV; (+3/+2) shallow, about 0.11 eV from the conduction-band bottom by a hydrogen-like model; (+2/+1) shallow, about 0.051 eV from the conduction-band bottom by a hydrogen-like model; (+1/0) shallow, about 0.013 eV from the conduction-band bottom by a hydrogen-like model.", "At a charge of +3, it has 3 O at 1.82 Å. At a charge of +5, it has 6 O at 1.80 to 1.94 Å, and 3 O atoms have moved 0.8 Å towards it.", "The defect's own relaxation in DD-RSH-CAM gained 0.83 eV at +5, 0.39 eV at +3 and 0.57 eV at +2.", "At a charge of +5 at least one starting structure didn't settle, or moved atoms too far out for this cell, and is left out. At a charge of +5 the correction for the cell's size is −0.4 eV. It takes the charge as a point, and hasn't been tested here at so high a charge, so what rests on that state is less sure than usual."]}, "run_times": ["HSE06 single point, with a search for lower states, in our DFT code (64 atoms): 390 s on 8 vCPUs (AMD EPYC).", "HSE06 relaxation, with a search for lower states, in our DFT code, 4 runs (64 to 65 atoms): 168 to 1,455 s each on 8 vCPUs (AMD EPYC, Intel Xeon).", "HSE06 band edges of the host in our DFT code (16 atoms): 20 s on 16 vCPUs (AMD EPYC).", "HSE06 relaxation of the host's own cell in our DFT code (16 atoms): 77 s on 8 vCPUs (AMD EPYC).", "HSE06 band edges of the host in our DFT code (16 atoms): 58 s on 8 vCPUs (Intel Xeon).", "DD-RSH-CAM single point, with a search for lower states, in our DFT code (64 atoms): 540 s on 8 vCPUs (AMD EPYC).", "DD-RSH-CAM relaxation, with a search for lower states, in our DFT code, 4 runs (64 to 65 atoms): 377 to 2,140 s each on 8 vCPUs (AMD EPYC, Intel Xeon).", "DD-RSH-CAM band edges of the host in our DFT code (16 atoms): 30 s on 16 vCPUs (AMD EPYC).", "DD-RSH-CAM relaxation of the host's own cell in our DFT code (16 atoms): 395 s on 8 vCPUs (Intel Xeon).", "DD-RSH-CAM band edges of the host in our DFT code (16 atoms): 154 s on 8 vCPUs (Intel Xeon).", "HSE06 single point of a reference in our DFT code (2 atoms): 57 s on 8 vCPUs (AMD EPYC).", "r²SCAN single point, with a search for lower states, in our DFT code, 3 runs (64 to 65 atoms): 47 to 50 s each on 8 vCPUs (AMD EPYC, Intel Xeon).", "r²SCAN single point of a reference in our DFT code (2 atoms): 6 s on 8 vCPUs (AMD EPYC)."]}